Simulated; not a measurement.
{"formula": "CoP2", "space_group": "P2_1/c", "property": "point defect", "of": {"defect": "Co vacancy"}, "method": {"name": "HSE06 supercell at one k-point, with the atoms held where r²SCAN left them after a search in PBEsol, and corrected for its size", "program": "VASP 6.6.1, with our DFT code for the band gap and the permittivities, and pydefect 0.10.1 for the correction"}, "notes": ["Charges from +3 to −3 were calculated, in a supercell of 72 atoms whose images lie 10.2 Å apart. There, at one mean-value k-point, away from Γ, VASP relaxed 17 defect structures with PBEsol, and then, with r²SCAN, the best at each charge that the defect held. A relaxation stops, often at its first step in the second functional, once it is predicted to gain under 4 meV more in the first or 8 meV in the second, and that gain is counted. One that runs out of steps may have up to 50 meV left. The size correction (after Kumagai and Oba) uses a static permittivity of 27 to 34 by axis.", "HSE06 may make the gap of a non-magnetic compound of Co far too wide, as it does pyrite's by over 1 eV, so levels may lie nearer one edge or both than is given."], "caution": "Some of these results are doubtful; see the notes after them.", "structure": {"cell": {"a": 5.519, "b": 5.523, "c": 5.586, "beta": 114.34}, "sites": [["Co", "4e", 0.2279, 0.0019, 0.2123], ["P", "4e", 0.1607, 0.1279, 0.8187], ["P", "4e", 0.3424, 0.6262, 0.1327]], "relaxed_in": "r²SCAN", "starting_structure": "a measured one from the Crystallography Open Database"}, "values": {"host_band_gap_eV": 0.77, "further_charges_may_be_stable": true}, "ground_state": {"method": "r²SCAN", "program": "our DFT code", "energy_above_hull_meV_per_atom": 0, "magnetic_order": "none"}, "notes_on_the_results": {"notes": ["VASP then ran HSE06 on three of the defect's structures and on the perfect cell, with the atoms held. Those are the states that were stable in r²SCAN or might become so, and the hybrid hasn't tested any other charge. The valence-band top is the perfect cell's highest level, moved by r²SCAN's step from its k-point to the true top, and the gap of 0.8 eV is HSE06's by our DFT code.", "A carrier that is widely spread in r²SCAN isn't shown to be localised in the hybrid. In so small a cell its exchange with itself and the size correction then make its level too deep, so that isn't settled.", "A charge of +3 isn't counted, since its last carriers are probably the band's own, which only so small a cell holds near the defect.", "As the Fermi level rises through the gap, the defect's charge seems to go from +3 to +1, then 0. (+3/+1) isn't settled, and came out 0.03 eV above the valence-band top and 0.74 eV below the conduction-band bottom. It takes more than one electron at once, and there the charge +2 lies at most 0.03 eV higher (which is what a free hole adds to the charge of +1), so the size of any negative U isn't known. (+1/0) isn't settled, and came out 0.39 eV above the valence-band top and 0.37 eV below the conduction-band bottom. No negative state was found to be stable in the gap.", "Counting from the valence-band top, the study from r²SCAN's energies, in the same gap, has (+1/0) at 0.50 eV.", "At a charge of +1, its 6 nearest P (at first 2.19 to 2.28 Å away) move by up to 0.1 Å outwards and 0.2 Å inwards, and its nearest Co (at first 2.65 Å away) moves by under 0.05 Å on average. At a charge of 0, with one unpaired electron, its 6 nearest P (at first 2.19 to 2.28 Å away) move by up to 0.1 Å outwards and 0.1 Å inwards, and its nearest Co (at first 2.65 Å away) moves by under 0.05 Å on average. At a charge of +3, its 6 nearest P (at first 2.19 to 2.28 Å away) move by up to 0.5 Å outwards and 0.1 Å inwards, and its nearest Co (at first 2.65 Å away) moves about 0.05 Å inwards.", "This method has missed carriers that trap themselves on low-spin Co in its oxides, so it may miss one on Co here, and a level near a band edge may in truth be deeper. That near the valence-band top, and at so high a charge, (+3/+1) may not lie in the gap at all, given the error of the correction for the cell's size.", "The study in r²SCAN has these doubts, which the hybrid hasn't tested. Two or more of the vacancy's holes can bond the anions around it in many ways, and the search began from few of those. In our tests on cations' vacancies a wider one lowered some states by over 1 eV, and changed the stable charges of 25 of 38, mostly by adding a positive one low in the gap. So at the charges that hold that many holes the energy may be too high, and a stable charge or a level may be missing or wrong.", "The remaining notes are on the crystal's structure and ground state.", "Learned potentials relaxed some other structures of this formula and put them higher, and DFT didn't calculate them, so one may still be lower.", "At its size, the gap in r²SCAN is typically 20 to 40% too narrow, by our tests, and can be under half the real one."], "on_the_method": {"known_error": "This sort of defect wasn't checked systematically, but donors' levels deeper than 0.1 eV were 0.3 eV from measured ones on average, and anion vacancies' 0.5 eV."}}, "run_times": {"this_property": ["Our DFT code, r²SCAN single point (12 atoms, 60 k-points): 7 s on 4 vCPUs (AMD EPYC).", "Our DFT code, HSE06 single point with band energies (12 atoms, 90 k-points, bands at 9 k-points): 2.9 min on 16 vCPUs (AMD EPYC).", "Our DFT code, r²SCAN single point with band energies (12 atoms, 144 k-points, bands at 4 k-points): 14 s on 4 vCPUs (AMD EPYC).", "Our DFT code, r²SCAN DFPT Γ-point phonons, permittivity and Born charges with their ground state (12 atoms, 252 k-points, further k-points of its own for the field's response): 74 s on 16 vCPUs (AMD EPYC).", "pydefect, finite-size charge corrections, 22 runs: 2 to 3 s each on 4 vCPUs (AMD EPYC), summing to 55 s.", "Its runs, timed or not, include those on the perfect crystal, and the semilocal search for the defect's structures."]}}